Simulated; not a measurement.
{"formula": "Mn2PtSb6", "space_group": "P-31m", "property": "magnetic ground state among collinear orders", "method": {"name": "r²SCAN", "program": "dft", "known_error": "On metals of V to Ni other than oxides and halides in our tests, it told rightly whether a magnet has a net moment or is an antiferromagnet in 82 of 96, made strong magnets' net moments 14% too large on average, and gave moments to 13 of 22 that have no magnetic order. Its competing phases and elements may have used any of our builds. Put on one zero, their energies agreed within 0.13 meV per atom in nine of ten, but about one magnetic run in fifty ended in another state."}, "notes": ["The moments are spins alone, and a site's is that within a sphere whose radius is about 0.4 of its atom's shortest bond.", "The values with spin–orbit coupling rest on a further run, with no atom moved and the spins started along c. All the others leave it out.", "Plain r²SCAN's moments in the antiferromagnetic metals that we tested were about right where the measured ones are large, but 1 to 2 μB too high where those are about 2 μB or less. Plain r²SCAN also gives moments, small or large, to many metals that have no magnetic order."], "caution": "Some of these results are doubtful; see the notes after them.", "structure": {"cell": {"a": 6.813, "c": 5.404}, "sites": [["Mn", "2c", "1/3", "2/3", 0], ["Pt", "1b", 0, 0, 0.5], ["Sb", "6k", 0.3595, 0, 0.283]], "relaxed_in": "r²SCAN", "starting_structure": "a calculated one from the Alexandria database"}, "values": {"magnetic_order": "antiferromagnetic", "kind_of_order_is_decided_in_this_method": true, "net_moment_μB_per_formula_unit": 0.0, "site_moments_μB": {"Mn": [3.37, -3.37], "Sb": [0.09, -0.09]}, "with_spin_orbit": {"sizes_of_spin_moments_μB": {"Mn": 3.38}}, "without_it_on_the_same_k_points": {"sizes_of_spin_moments_μB": {"Mn": 3.38}}, "list_of_orders": [{"order": "the ground state's order (spins opposed in none of the Mn–Mn pairs at 3.90 Å and all at 5.44 Å)", "energy_meV_per_magnetic_atom": -57}, {"order": "spins opposed in 1/3 of the Mn–Mn pairs at 3.90 Å and all at 5.44 Å", "energy_meV_per_magnetic_atom": -24}, {"order": "spins opposed in 1/3 of the Mn–Mn pairs at 3.90 Å and none at 5.44 Å", "energy_meV_per_magnetic_atom": -10.4}, {"order": "spins opposed in 2/3 of the Mn–Mn pairs at 3.90 Å and none at 5.44 Å", "energy_meV_per_magnetic_atom": -2.6}, {"order": "parallel spins", "energy_meV_per_magnetic_atom": 0}, {"order": "spins opposed in all of the Mn–Mn pairs at 3.90 Å and none at 5.44 Å", "energy_meV_per_magnetic_atom": 41}]}, "ground_state": {"method": "r²SCAN", "program": "dft", "energy_above_hull_meV_per_atom": 137}, "notes_on_the_results": {"notes": ["By their coarse meshes of k-points, the list's energies can be several meV off.", "Spins are parallel out to 3.93 Å, and opposed in all of the Mn–Mn pairs at 5.40 Å and in all at 6.68 Å. The spins form alternating (001) layers, 5.4 Å apart.", "This is the lowest state found from eight collinear starts. The list's distances and energies, per Mn, are from rougher runs with fewer k-points, on the structure relaxed from parallel spins. With the two compared states relaxed and with the full k-points, this state lies 74 meV per Mn below parallel spins. The list leaves out further states, from +15.4 up."]}}